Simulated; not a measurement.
{"formula": "Sc6RuAs2", "space_group": "P-62m", "property": "Mössbauer parameters", "of": {"nucleus": "99Ru"}, "method": {"name": "r²SCAN", "program": "dft", "known_error": "In our tests its isomer shifts missed 11 measured ones by 0.06 mm/s on average, of a range of 1.9."}, "notes": ["The parameters are for atoms at rest. Velocities are for the γ ray of 89.4 keV. The coupling is eQVzz, for the excited level's tabulated quadrupole moment Q of +231 mb (Stone, IAEA, INDC(NDS)-0833, 2021).", "The hyperfine field rests on the calculated magnetic order, leaves out its orbital and dipolar parts, which can be as large, and isn't given as a value. In our tests on two oxides, with parallel spins, it was 0.9 and 2.9 times the measured one.", "The isomer shift is against Ru metal, from the density at the nucleus by a straight line that is fitted to the measured shifts of 11 sites. Four of those are complex ions, which we calculated in salts of our own choice. We haven't compared this nucleus's calculated couplings with measured ones.", "The gradients are those of the magnetic state, whose order, uneven filling of the orbitals or slight distortion can give a site a gradient or an asymmetry that the structure's symmetry forbids."], "caution": "The crystal's structure or ground state is in some doubt; see the notes after the results.", "structure": {"cell": {"a": 7.337, "c": 3.889}, "sites": [["Sc", "3f", 0.406, 0, 0], ["Sc", "3g", 0.7546, 0, 0.5], ["Ru", "1a", 0, 0, 0], ["As", "2d", "1/3", "2/3", 0.5]], "relaxed_in": "r²SCAN", "starting_structure": "a calculated one from the Open Quantum Materials Database"}, "values": {"sites": {"Ru": {"isomer_shift_mm_per_s": 0.33, "quadrupole_coupling_mm_per_s": 0.58, "Vzz_1e21_V_per_m2": 7.5, "asymmetry": 0.23, "Vzz_axis": "along c", "contact_hyperfine_field_T": null}}}, "ground_state": {"method": "r²SCAN", "program": "dft", "energy_above_hull_meV_per_atom": 18, "magnetic_order": "ferromagnetic", "kind_of_order_is_decided_in_this_method": false}, "notes_on_the_results": {"notes": ["At Ru the calculation gives a contact hyperfine field of −2.7 T, counted as positive along the crystal's net spin moment.", "By Löwdin's projections, Ru's d orbitals hold 7.57 electrons, and dxy + dx²−y² − (dxz + dyz)/2 − dz² is −0.05, with z along the axis of Vzz. These counts move charge from anions to cations, so they compare only between sites with like neighbours, and to about 0.03 electron. A positive imbalance makes Vzz more positive, but uneven p orbitals, which aren't counted, often outweigh it.", "The remaining notes are on the crystal's structure and ground state.", "The magnetic order is undecided, since the lowest states are too close to rank with confidence. DFT often gives a metal weak moments that the real one lacks, so this one's may not be real.", "In its magnetic order, a distortion shifts atoms by up to 0.08 Å, which is averaged out in the structure that is given."]}, "run_times": {"this_property": ["r²SCAN single point with electric field gradients, 2 runs (9 atoms, spin-polarised): 91 s (1,092 k-points) and 2.9 min (2,541 k-points) on 16 vCPUs (AMD EPYC).", "r²SCAN single point (9 atoms, 624 k-points, spin-polarised): 71 s on 16 vCPUs (AMD EPYC).", "Together these used 90 vCPU-minutes."]}}